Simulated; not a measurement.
{"formula": "CsRb3KHg", "space_group": "P2_1/m", "property": "magnetic ground state among collinear orders", "method": {"name": "r²SCAN", "program": "dft", "known_error": "On metals with no moment on V to Ni or in an f shell in our tests, it told rightly whether a magnet has a net moment or is an antiferromagnet in 4 of 7, gave moments to 7 of 18 that have no magnetic order, and made weak magnets' moments several times too large. Its competing phases and elements may have used any of our builds. Put on one zero, their energies agreed within 0.13 meV per atom in nine of ten, but about one magnetic run in fifty ended in another state."}, "notes": ["The moments are spins alone, and a site's is that within a sphere whose radius is about 0.4 of its atom's shortest bond.", "A label such as Rb2 counts that element's sites, in the structure's order.", "The values with spin–orbit coupling rest on a further run, with no atom moved and the spins started along c. All the others leave it out."], "caution": "Some of these results are doubtful; see the notes after them.", "structure": {"cell": {"a": 11.872, "b": 5.309, "c": 15.168, "beta": 109.06}, "sites": [["Cs", "2e", 0.1654, 0.25, 0.2745], ["Rb", "2e", 0.1638, 0.25, 0.9435], ["Rb", "2e", 0.4917, 0.25, 0.8616], ["Rb", "2e", 0.6134, 0.25, 0.4138], ["K", "2e", 0.1037, 0.25, 0.6269], ["Hg", "2e", 0.7598, 0.25, 0.2096]], "relaxed_in": "r²SCAN", "starting_structure": "a calculated one from the Alexandria database"}, "values": {"magnetic_order": "antiferromagnetic", "kind_of_order_is_decided_in_this_method": false, "net_moment_μB_per_formula_unit": 0.0, "site_moments_μB": {"Cs": [0.03, -0.03], "Rb2": [0.03, -0.03], "Hg": [0.17, -0.17]}, "with_spin_orbit": {"sizes_of_spin_moments_μB": {"Hg": 0.16}}, "without_it_on_the_same_k_points": {"sizes_of_spin_moments_μB": {"Hg": 0.18}}, "list_of_orders": [{"order": "the ground state's order (spins opposed in all of the Hg–Hg pairs at 7.74 Å)", "energy_meV_per_magnetic_atom": -12.4}, {"order": "parallel spins (0.1 μB on Hg)", "energy_meV_per_magnetic_atom": 0}]}, "ground_state": {"method": "r²SCAN", "program": "dft", "energy_above_hull_meV_per_atom": 26}, "notes_on_the_results": {"notes": ["By their coarse meshes of k-points, the list's energies can be several meV off.", "The magnetic order is undecided, since the lowest states are too close to rank with confidence. One of them has a net moment of 0.6 μB per formula unit, and the values are for another. Spins are parallel out to 5.31 Å, and opposed in all of the Hg–Hg pairs at 7.74 Å and in none at 9.19 Å. The spins form (100) layers 5.4 to 5.8 Å apart, two up and two down. DFT often gives a metal weak moments that the real one lacks, so this one's may not be real.", "This is the lowest state found from 17 collinear starts. The list's distances and energies, per Hg, are from rougher runs with fewer k-points, on one structure close to the final one. With the two compared states relaxed and with the full k-points, this state lies 3.0 meV per Hg below parallel spins."]}}